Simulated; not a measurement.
{"formula": "C7H6BNO2", "space_group": "P2_1/c", "property": "spin–orbit splittings at the band edges", "method": {"name": "r²SCAN with spin–orbit coupling", "program": "dft", "known_error": "In our tests on 11 semiconductors with no atom heavier than tellurium, r²SCAN's split-off energies were typically 5% under the measured ones (in Carrier and Wei, arXiv:cond-mat/0403409), while its gaps are usually too narrow, and its spin splittings have had only one test against measurement (Sakano et al., arXiv:1205.3005)."}, "notes": ["The bands, and so the gap, were made self-consistent with spin–orbit coupling, with no atom moved.", "The crystal has an inversion, which with time reversal keeps every level twofold, so no band's spins are split.", "Coordinates of k are in the reciprocal axes of the conventional cell.", "The remaining notes are on the crystal's structure and ground state.", "In a crystal of molecules, the gap in r²SCAN+rVV10 was typically 35 to 45% narrower than by G₀W₀ in our tests."], "structure": {"cell": {"a": 3.654, "b": 15.732, "c": 11.299, "beta": 91.46}, "sites": [["C", "4e", -0.0095, 0.2275, 0.1871], ["C", "4e", 0.0353, 0.5966, 0.8416], ["C", "4e", 0.1117, 0.1299, 0.7635], ["C", "4e", 0.1187, 0.2186, 0.7762], ["C", "4e", 0.1572, 0.7392, 0.9171], ["C", "4e", 0.171, 0.6508, 0.9308], ["C", "4e", 0.3202, 0.6152, 0.0367], ["H", "4e", 0.0062, 0.1592, 0.1981], ["H", "4e", 0.0508, 0.5286, 0.8555], ["H", "4e", 0.2329, 0.2456, 0.8573], ["H", "4e", 0.2615, 0.719, 0.4863], ["H", "4e", 0.4003, 0.5308, 0.2672], ["H", "4e", 0.4088, 0.0705, 0.037], ["B", "4e", 0.2724, 0.0722, 0.8657], ["O", "4e", 0.2964, 0.1066, 0.9753], ["O", "4e", 0.3915, 0.5096, 0.3484], ["N", "4e", 0.4387, 0.5856, 0.1233]], "relaxed_in": "r²SCAN+rVV10", "starting_structure": "a measured one from the Crystallography Open Database"}, "values": {"r²SCAN_gap_without_the_coupling_eV": 3.66, "r²SCAN_gap_with_the_coupling_eV": 3.66, "valence_top_at": "Γ", "conduction_bottom_at": "zone-boundary point k = (0.5, 0, 0)", "valence_spin_splitting_meV": 0, "valence_spin_splitting_coefficient_α_eV_Å": 0, "conduction_spin_splitting_meV": 0, "conduction_spin_splitting_coefficient_α_eV_Å": 0}, "ground_state": {"method": "r²SCAN+rVV10", "program": "dft", "energy_above_hull_meV_per_atom": 244, "magnetic_order": "none"}, "notes_on_the_results": {"notes": ["Without the coupling, neither edge is a threefold level that lies clear of the other bands, so no split-off energy is given.", "The remaining notes are on the crystal's structure and ground state.", "Its volume ends 8% smaller than in the measured structure from which it began. The calculation leaves out thermal and zero-point expansion."]}, "run_times": {"this_property": ["r²SCAN single point, 2 runs (68 atoms): 7 s (16 k-points) and 19 s (60 k-points) on 16 vCPUs.", "r²SCAN single point with band energies, 3 runs (68 atoms, 16 k-points): from 8 s (bands at 15 k-points) to 40 s (bands at 58 k-points) on 16 vCPUs, summing to 72 s.", "r²SCAN+SOC single point with band energies (68 atoms, 16 k-points, with a search for the band edges over many further k-points): 66 s on 16 vCPUs (Intel Xeon).", "Together these used 44 vCPU-minutes."]}}